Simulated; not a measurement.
{"formula": "TiNi2Rh", "space_group": "P4/mmm", "property": "orbital make-up of the electronic states", "method": {"name": "r²SCAN, with Löwdin's projections of the states", "program": "our DFT code", "known_error": "In our tests on 61 crystals, our DFT code and VASP agreed within 0.05 eV on a centre and 1 point on a share nine times in ten, but another choice of orbitals often changes a share by 10 to 60% of itself, and typically moves a centre by 0.1 eV, or by 0.3 for an early metal's d and 0.7 for a metal's p."}, "notes": ["Our DFT code projects the states on free atoms' orbitals, made orthogonal by Löwdin's method, and our own script averages over energy, so counts and shares are approximate.", "A shell's centre is the mean energy of the middle 80% of its filled states, over all its element's atoms, and its marks are the means around their 10% and 90% points. Its count includes its share of the bonds, so a formally empty shell has one too.", "Energies are from the Fermi level, and states are counted down to −12 eV, or −17 for Ti 3d. A shell may have gaps between its marks, so its centre is a mean and needn't be a level. Weight in a distant band can pull a mark far out, and the centre too.", "Densities of states are of both spins, and are converged to about 5%, except beside narrow peaks and in dips. Those at the Fermi level are averaged over about 0.1 eV, so beside a steep edge they take in its tail.", "The rest of the states lies in shells that aren't named, such as most elements' outer s, or in no orbital, as between the atoms. Most metals' empty p shells aren't projected on, so their neighbours' counts and shares take in part of that weight."], "caution": "The crystal's structure or ground state is in some doubt; see the notes after the results.", "structure": {"cell": {"a": 3.615, "c": 3.774}, "sites": [["Ti", "1a", 0, 0, 0], ["Ni", "2e", 0, 0.5, 0.5], ["Rh", "1c", 0.5, 0.5, 0]], "relaxed_in": "r²SCAN", "starting_structure": "a calculated one from the Alexandria database"}, "values": {"filled_shells": {"Ti 3d": {"electrons_per_atom": 2.9, "centre_eV": -2.74, "lower_mark_eV": -4.9, "upper_mark_eV": -0.7}, "Ni 3d": {"electrons_per_atom": 8.8, "centre_eV": -2.1, "lower_mark_eV": -3.9, "upper_mark_eV": -0.8}, "Rh 4d": {"electrons_per_atom": 8.4, "centre_eV": -3.18, "lower_mark_eV": -4.9, "upper_mark_eV": -1.0}}, "states_at_the_fermi_level_per_eV_per_atom": 0.46, "mean_states_per_eV_per_atom_in_ranges_from_the_fermi_level": {"−1.5 to 0 eV": 1.35, "−0.3 to 0 eV": 0.47, "0 to 0.3 eV": 0.56, "0 to 1.5 eV": 0.75}, "shares_at_the_fermi_level_percent": {"Ni 3d": 60, "Rh 4d": 21, "Ti 3d": 9, "the rest": 10}, "states_at_the_fermi_level_per_eV_per_atom_of_its_element": {"Ti 3d": 0.17, "Ni 3d": 0.55, "Rh 4d": 0.39}}, "ground_state": {"method": "r²SCAN", "program": "our DFT code", "energy_above_hull_meV_per_atom": 0, "magnetic_order": "ferromagnetic"}, "notes_on_the_results": {"notes": ["Within 1.5 eV of the Fermi level the density of states, per eV and atom and averaged over about 0.1 eV, is highest (2.26) at the lower end of that range. Within 1.5 eV of the Fermi level it is lowest (0.14) at +0.60 eV.", "The remaining notes are on the crystal's structure and ground state.", "DFT often gives a metal weak moments that the real one lacks, so this one's may not be real."]}, "run_times": {"this_property": ["Our DFT code, r²SCAN single point with density of states (4 atoms, 10×10×10 k-mesh, 5,508-point k-mesh for the density of states, spin-polarised): 52 s on 4 vCPUs (AMD EPYC)."]}}